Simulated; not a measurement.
{"formula": "LaMnC", "space_group": "P4/nmm", "property": "one free layer's structure and bands, and the energy to peel it off the crystal", "method": {"name": "r²SCAN+rVV10", "program": "dft", "known_error": "Layers with moments or a Hubbard U are all but untested against measurement, and in our tests of r²SCAN+rVV10 on others its exfoliation energies lay within the wide scatter of measurements for three crystals and 35% under the one measurement for a fourth, and of gapless layers only graphene has been compared, whose work function it put 0.3 eV too low."}, "notes": ["The layer's values leave out spin–orbit coupling.", "The free layer keeps the order of spins that it has within the crystal, and no other was tried.", "r²SCAN can give a metal moments that the real one lacks, so the layer's may be false, and so may the bands that it has with them.", "The layer was relaxed with about 14 Å of vacuum between its images, keeping its symmetry, and wasn't tested for distortions or unstable vibrations. Its cell is converged to about 0.3% by its stress, with any steps made between relaxations in fixed cells.", "The space group and the ground state are the bulk crystal's, as are the sizes of the errors in the later notes, though their warnings about the method hold for the layer too.", "The remaining notes are on the crystal's structure and ground state.", "r²SCAN+rVV10 can give a metal moments that are too large, or that the real one lacks, and can choose the wrong order."], "caution": "Some of these results are doubtful; see the notes after them.", "values": {"exfoliation_energy_meV_per_Å2": 82.9, "exfoliation_energy_meV_per_atom": 161, "layer_band_gap_eV": 0.0, "layer_states_at_fermi_level_per_eV_per_atom": 0.45, "layer_work_function_eV": 3.4, "layer_magnetic_order": "ferromagnetic", "layer_net_moment_μB_per_formula_unit": 2.07, "layer_thickness_between_outermost_nuclei_Å": 5.14, "layer_strain_when_freed_percent": -0.7, "layer_spacing_in_the_crystal_Å": 8.95, "shortest_contact_between_layers_Å": 4.47}, "structure": {"free_layer": {"layer_group_in_its_standard_setting": "p4/nmm", "cell": {"a": 3.392, "b": 3.392, "gamma": 90.0}, "columns": ["element", "x", "y", "height_Å", "moment_within_its_sphere_μB"], "atoms": [["La", 0.5, 0.5, -2.568, 0.02], ["La", 0.0, 0.0, 2.568, 0.02], ["Mn", 0.0, 0.5, 0.0, 1.68], ["Mn", 0.5, 0.0, 0.0, 1.68], ["C", 0.0, 0.0, -1.142, -0.14], ["C", 0.5, 0.5, 1.142, -0.14]], "relaxed_in": "r²SCAN+rVV10"}, "bulk_crystal": {"origin_choice": 2, "cell": {"a": 3.416, "c": 8.945}, "sites": [["La", "2c", 0.25, 0.25, 0.2899], ["Mn", "2a", 0.75, 0.25, 0], ["C", "2c", 0.25, 0.25, 0.8754]], "relaxed_in": "r²SCAN+rVV10", "starting_structure": "a calculated one from the Alexandria database"}}, "ground_state": {"method": "r²SCAN+rVV10", "program": "dft", "energy_above_hull_meV_per_atom": 50, "magnetic_order": "ferromagnetic", "kind_of_order_is_decided_in_this_method": false}, "notes_on_the_results": {"notes": ["Those differ slightly, which adds to the error of any difference between the runs, and can by itself fail a check.", "The shortest contact between the crystal's layers is La–La, which may be partly a chemical bond, unlike those in the van der Waals crystals of our tests.", "The remaining notes are on the crystal's structure and ground state.", "The magnetic order is undecided, since the lowest states are too close to rank with confidence."]}, "run_times": {"this_property": ["r²SCAN+rVV10 single point, 2 runs (6 atoms, 2,048 k-points, spin-polarised): 13 to 46 s each on 16 vCPUs.", "r²SCAN+rVV10 single point, 2 runs (6 atoms, 256 k-points, spin-polarised, cell with vacuum): 66 to 73 s each on 4 vCPUs (Intel Xeon).", "r²SCAN+rVV10 relaxation in a fixed cell, 3 runs (6 atoms, 256 k-points, spin-polarised, cell with vacuum, 5 steps): 48 to 53 s each on 16 vCPUs (Intel Xeon), summing to 2.5 min.", "r²SCAN+rVV10 single point with band energies (6 atoms, 256 k-points, bands at 126 k-points, spin-polarised, cell with vacuum): 24 s on 16 vCPUs (Intel Xeon).", "Together these used 71 vCPU-minutes."]}}